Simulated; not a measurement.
{"formula": "MnNiRuSi", "space_group": "F-43m", "property": "magnetic moments under pressure", "method": {"name": "r²SCAN, from cells of slightly less and more volume with the shape and atoms relaxed, at 0 K", "program": "dft", "known_error": "In our tests of r²SCAN on three strongly magnetic metals, the net moment's fall with pressure was within 12% of the measured one in two of them, but three times too small in YFe₂, and in 29 crystals whose d ln m/d ln V was 1 or more, another meta-GGA found no magnetic order in half, and typically differed by a factor of two in the rest."}, "notes": ["The remaining notes are on the crystal's structure and ground state.", "r²SCAN can give a metal moments that are too large, or that the real one lacks, and can choose the wrong order."], "structure": {"cell": {"a": 5.814}, "sites": [["Mn", "4a", 0, 0, 0], ["Ni", "4c", 0.25, 0.25, 0.25], ["Ru", "4d", 0.75, 0.75, 0.75], ["Si", "4b", 0.5, 0.5, 0.5]], "relaxed_in": "r²SCAN", "starting_structure": "a calculated one from the Open Quantum Materials Database"}, "values": {"log_moment_slope_with_log_volume": 0.38, "hydrostatic_bulk_modulus_GPa": 218}, "ground_state": {"method": "r²SCAN", "program": "dft", "energy_above_hull_meV_per_atom": 71, "magnetic_order": "ferromagnetic"}, "notes_on_the_results": {"notes": ["With 2% less and more volume (steps of 0.02 in ln V), and the shape and atoms relaxed, in the same magnetic order, the pressure changes by +4.56 and −4.18 GPa, which is a bulk modulus of 218 GPa.", "The integral of the spin density's size, which is 1.33 μB per atom, changes by −0.85% when squeezed and by +0.66% when stretched, so d ln m/d ln V is 0.38. The net moment changes by −0.029 and +0.017 μB per formula unit."]}, "run_times": {"this_property": ["r²SCAN relaxation in a fixed cell, 3 runs (4 atoms, 16×16×16 k-mesh, spin-polarised, 1 step): 10 to 15 s each on 16 vCPUs (Intel Xeon), summing to 40 s."]}}